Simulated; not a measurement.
{"formula": "Ag4TeCl2", "space_group": "Cc", "property": "orbital make-up of the electronic states", "method": {"name": "r²SCAN+rVV10, with Löwdin's projections of the states", "program": "our DFT code", "known_error": "In our tests on 61 crystals, our DFT code and VASP agreed within 0.05 eV on a centre and 1 point on a share nine times in ten, but another choice of orbitals often changes a share by 10 to 60% of itself, and typically moves a centre by 0.1 eV, or by 0.3 for an early metal's d and 0.7 for a metal's p."}, "notes": ["Our DFT code projects the states on free atoms' orbitals, made orthogonal by Löwdin's method, and our own script averages over energy, so counts and shares are approximate.", "A shell's centre is the mean energy of the middle 80% of its filled states, over all its element's atoms, and its marks are the means around their 10% and 90% points. Its count includes its share of the bonds, so a formally empty shell has one too.", "Energies are from the valence-band top, and states are counted down to −12 eV, or −17 for Te 5s, Te 5p and Cl 3p. A shell may have gaps between its marks, so its centre is a mean and needn't be a level. Weight in a distant band can pull a mark far out, and the centre too.", "The shares of the highest filled and the lowest empty state are means over any states that are degenerate with them. Those within 0.3 eV can differ, since a flatter band nearby can outweigh that state.", "These states are calculated without spin–orbit coupling, which would split Te 5p.", "The remaining notes are on the crystal's structure and ground state.", "r²SCAN+rVV10 puts Cu's and Ag's filled d levels too high, so such a compound's gap is typically 0.6 to 1.1 eV too narrow, and can close."], "caution": "Some of these results are doubtful; see the notes after them.", "values": {"filled_shells": {"Ag 4d": {"electrons_per_atom": 9.9, "centre_eV": -3.49, "lower_mark_eV": -4.9, "upper_mark_eV": -2.0}, "Te 5s": {"electrons_per_atom": 1.8, "centre_eV": -11.15, "lower_mark_eV": -11.4, "upper_mark_eV": -6.6}, "Te 5p": {"electrons_per_atom": 4.6, "centre_eV": -2.5, "lower_mark_eV": -5.2, "upper_mark_eV": -0.4}, "Cl 3p": {"electrons_per_atom": 5.6, "centre_eV": -3.52, "lower_mark_eV": -5.2, "upper_mark_eV": -1.4}}, "shares_within_0.3_eV_of_the_valence_band_top_percent": {"Te 5p": 47, "Ag 4d": 28, "Cl 3p": 11, "Te 5s": 1, "the rest": 13}, "shares_within_0.3_eV_of_the_conduction_band_bottom_percent": {"Te 5p": 24, "Te 5s": 12, "Ag 4d": 11, "Cl 3p": 4, "the rest": 49}, "shares_of_the_highest_filled_state_percent": {"Te 5p": 48, "Ag 4d": 28, "Cl 3p": 9, "Te 5s": 1, "the rest": 14}, "shares_of_the_lowest_empty_state_percent": {"Te 5p": 21, "Te 5s": 13, "Ag 4d": 12, "Cl 3p": 2, "the rest": 52}}, "structure": {"cell": {"a": 10.776, "b": 10.746, "c": 7.695, "beta": 133.31}, "sites": [["Ag", "4a", 0, 0.0266, 0], ["Ag", "4a", 0.0377, 0.2165, 0.4021], ["Ag", "4a", 0.2463, 0.4168, -0.0071], ["Ag", "4a", 0.2869, 0.0287, 0.5104], ["Te", "4a", 0.0739, 0.171, 0.786], ["Cl", "4a", 0.2997, 0.2667, 0.4464], ["Cl", "4a", 0.535, 0.0266, 0.9876]], "relaxed_in": "r²SCAN+rVV10", "starting_structure": "a calculated one from the Alexandria database"}, "ground_state": {"method": "r²SCAN+rVV10", "program": "our DFT code", "energy_above_hull_meV_per_atom": 25, "magnetic_order": "none"}, "notes_on_the_results": {"notes": ["The rest of the states lies in shells that aren't named, such as most elements' outer s, or in no orbital, as between the atoms. At the conduction-band bottom it is so large that the named shells are a poor description. Most metals' empty p shells aren't projected on, so their neighbours' counts and shares take in part of that weight.", "The remaining notes are on the crystal's structure and ground state.", "The crystal's relaxation moved far from the starting structure."]}, "run_times": {"this_property": ["Our DFT code, r²SCAN+rVV10 single point with density of states (14 atoms, 80 k-points, 810-point k-mesh for the density of states): 78 s on 16 vCPUs (AMD EPYC)."]}}